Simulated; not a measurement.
{"formula": "BaAg2SnSe4", "space_group": "I222", "property": "point defect", "of": {"defect": "interstitial H"}, "method": {"name": "HSE06 supercell at one k-point, with the atoms held where r²SCAN+rVV10 left them after a search in PBEsol, and corrected for its size", "program": "VASP 6.6.1, with our DFT code for the band gap and the permittivities, and pydefect 0.10.1 for the correction", "known_error": "Hydrogen's levels were 0.09 eV from measured ones on average in eight semiconductors."}, "notes": ["Charges from +1 to −3 were calculated, in a supercell of 48 atoms whose images lie 11.2 Å apart. There, at one mean-value k-point, away from Γ, VASP relaxed 18 defect structures with PBEsol, and then, with r²SCAN+rVV10, the best at each charge that the defect held. A relaxation stops, often at its first step in the second functional, once it is predicted to gain under 4 meV more in the first or 8 meV in the second, and that gain is counted. One that runs out of steps may have up to 50 meV left. The size correction (after Kumagai and Oba) uses a static permittivity of 10.6 to 14.5 by axis.", "Only its likeliest places were calculated, so a lower one may have been missed. Only the nearest neighbours are listed, so longer bonds may be left out.", "The remaining notes are on the crystal's structure and ground state.", "r²SCAN+rVV10 puts Cu's and Ag's filled d levels too high, so such a compound's gap is typically 0.6 to 1.1 eV too narrow, and can close."], "caution": "Some of these results are doubtful; see the notes after them.", "structure": {"cell": {"a": 7.14, "b": 7.463, "c": 8.339}, "sites": [["Ag", "4i", 0, 0, 0.3208], ["Ba", "2b", 0.5, 0, 0], ["Sn", "2d", 0, 0.5, 0], ["Se", "8k", 0.205, 0.3019, 0.1738]], "relaxed_in": "r²SCAN+rVV10", "starting_structure": "a measured one from the Crystallography Open Database"}, "values": {"host_band_gap_eV": 0.87, "stable_charges": [1, -1], "further_charges_may_be_stable": true, "transition_levels": [{"charges": "+1/-1", "above_valence_band_eV": 0.08, "below_conduction_band_eV": 0.78}]}, "ground_state": {"method": "r²SCAN+rVV10", "program": "our DFT code", "energy_above_hull_meV_per_atom": 0, "magnetic_order": "none"}, "notes_on_the_results": {"notes": ["VASP then ran HSE06 on five of the defect's structures and on the perfect cell, with the atoms held. Those are the states that were stable in r²SCAN or might become so, and the hybrid hasn't tested any other charge. The valence-band top is the perfect cell's highest level, moved by r²SCAN's step from its k-point to the true top, and the gap of 0.9 eV is HSE06's by our DFT code. These values leave out spin–orbit coupling, which hardly changes the ground state's gap.", "As the Fermi level rises through the gap, the defect's charge goes from +1 to −1. (+1/−1) lies 0.08 eV above the valence-band top and 0.78 eV below the conduction-band bottom. It takes more than one electron at once, but there the charge 0 lies 0.05 eV higher by a hydrogen-like estimate, so near that a negative U isn't shown.", "Counting from the valence-band top, the study from r²SCAN+rVV10's energies, in the same gap, has (0/−1) shallow, about 0.032 eV from the valence-band top by a hydrogen-like model.", "At a charge of +1, it has 1 Se at 1.52 Å, and one Ag atom has moved 0.9 Å off its site. At a charge of −1, it has 2 Ag at 1.77 to 1.81 Å and 1 Ba at 2.60 Å, and 2 Ag atoms have moved 1.0 to 1.3 Å towards it.", "In HSE06 some of the charge is in a band at a charge of 0, so that state is left out.", "At a charge of −3 at least one starting structure didn't settle, or rearranged the whole cell, and is left out.", "A charge of 0 came out stable in r²SCAN, and here its energy is only an estimate, so the level that skips it may be false.", "The level (+1/−1) lies so near the valence-band top that the charge +1 may not be stable."]}, "run_times": {"this_property": ["Our DFT code, r²SCAN single point, 2 runs (8 atoms): 7 s (45 k-points) and 13 s (192 k-points) on 4 vCPUs (AMD EPYC).", "Our DFT code, r²SCAN single point with band energies, 2 runs (8 atoms, 108 k-points): 13 s (bands at 8 k-points) and 33 s (bands at 95 k-points) on 4 vCPUs (AMD EPYC).", "Our DFT code, HSE06 single point with band energies (8 atoms, 4×4×4 k-mesh, bands at 2 k-points): 62 s on 16 vCPUs (AMD EPYC).", "Our DFT code, HSE06 single point (8 atoms, 4×4×4 k-mesh): 48 s on 16 vCPUs (AMD EPYC).", "Our DFT code, r²SCAN single point with band energies (8 atoms, 96 k-points, bands at 4 k-points): 14 s on 4 vCPUs (AMD EPYC).", "Our DFT code, r²SCAN DFPT Γ-point phonons, permittivity and Born charges with their ground state (8 atoms, 192 k-points, 8×8×8 k-mesh for the density and further k-points of its own for the field's response): 1.9 min on 16 vCPUs (AMD EPYC).", "pydefect, finite-size charge corrections, 24 runs: 2 to 3 s each on 4 vCPUs (AMD EPYC), summing to 63 s.", "Its runs, timed or not, include those on the perfect crystal, and the semilocal search for the defect's structures."]}}